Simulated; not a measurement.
{"formula": "LaAu2Zn3", "space_group": "P6/mmm", "property": "plasma frequency and Fermi velocity", "method": {"name": "r²SCAN", "program": "The DFT code and BoltzTraP2 26.3.1", "known_error": "In our tests on 28 metals, its plasma frequencies missed the measured ones by 13% in the median and were mostly too high, most of all in the magnets Fe and FeSn, at 1.7 and 2.6 times the measured."}, "notes": ["BoltzTraP2 interpolated the bands from 915 irreducible k-points. The sums over the Fermi surface are at 300 K, without spin–orbit coupling. The plasma frequency is Drude's, unscreened. All electrons are taken to have one mean free path λ, which isn't calculated. Correlations that make electrons heavier are left out."], "structure": {"cell": {"a": 5.478, "c": 4.424}, "sites": [["La", "1a", 0, 0, 0], ["Au", "2c", "1/3", "2/3", 0], ["Zn", "3g", 0.5, 0, 0.5]], "relaxed_in": "r²SCAN", "starting_structure": "a calculated one from the Open Quantum Materials Database"}, "values": {"plasma_frequency_eV": 5.39, "rms_fermi_velocity_1e5_m_per_s": 6.51, "resistivity_times_mean_free_path_1e-16_ohm_m2": 12.1, "lowest_plasma_frequency_eV": 5.04, "highest_plasma_frequency_eV": 6.04, "resistivity_times_mean_free_path_along_best_axis_1e-16_ohm_m2": 10.7, "resistivity_times_mean_free_path_along_worst_axis_1e-16_ohm_m2": 12.9}, "ground_state": {"method": "r²SCAN", "program": "dft", "energy_above_hull_meV_per_atom": 5, "magnetic_order": "none"}, "notes_on_the_results": {"notes": ["The plasma frequency is 5.04 eV in the ab plane and 6.04 along c, with a root mean square of 5.39. On their own k-mesh, these sums have 0.50 states per eV and atom at the Fermi level.", "The resistivity times λ is 12.9 × 10⁻¹⁶ Ω m² in the ab plane and 10.7 along c, with a harmonic mean of 12.1."]}, "run_times": {"this_property": ["r²SCAN single point with band energies, 2 runs (6 atoms, 441 k-points): 10 s (bands at 72 k-points) and 11 s (bands at 152 k-points) on 4 vCPUs (AMD EPYC).", "r²SCAN single point with band energies, 5 runs (6 atoms, 441 k-points): from 7 s (bands at 363 k-points) to 12 s (bands at 320 k-points) on 16 vCPUs (AMD EPYC), summing to 48 s.", "BoltzTraP2, band interpolation and Boltzmann transport, 4 runs (6 atoms, 5 bands): from 14 s (72 irreducible k-points) to 23 s (915 irreducible k-points) on 4 vCPUs (AMD EPYC), summing to 68 s.", "Together these used 19 vCPU-minutes."]}}